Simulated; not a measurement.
{"formula": "Zn3Se2S", "space_group": "Cc", "property": "lattice thermal conductivity", "of": {"temperature_K": 600}, "method": {"name": "the phonons' Boltzmann equation with three-phonon, four-phonon and isotope scattering, and wave-like tunnelling between branches, on forces from r²SCAN", "program": "The DFT code, phono3py 4.13 and FourPhonon 1.3, with our own scripts for the force constants", "known_error": "In our test of r²SCAN near 300 K on 44 crystals that are bonded in three dimensions, it lay typically 13% above single crystals' measured values and 50% above polycrystals', and one in ten was off by a factor of 2."}, "notes": ["Se and S are ordered here on sites with like surroundings, over which a real sample may mix them at random. The conductivity is the ordered model's. Scattering by disorder is left out, so the disordered alloy's may be several times lower, above all where it mixes unlike masses.", "The conductivity is a mean over directions, for the perfect lattice as it is at 0 K, whether or not that survives to this temperature.", "The force constants were fitted to the forces in 142 randomly displaced supercells, with Born charges found by perturbation theory with r²SCAN.", "The strongest bonds set the cubic forces' share, which says little of a loosely held atom.", "The carriers' medians are weighted by the heat that each mode carries, and that of the free path needn't be the product of the other two. These medians follow whichever modes still carry the heat, so more scattering can raise them.", "Branches are counted from the lowest at each wavevector.", "The phonons' mesh has 810 wavevectors, and a listed mode's share of the heat is that of all its equivalent wavevectors together. The modes nearest Γ also stand for the longer waves that the mesh misses, so their shares, and those of the lowest frequencies, depend on the mesh. The four-phonon rates are sampled at random, so the lifetime and share of a mode that is scattered mostly that way can be far off.", "Tunnelling between branches is in the conductivity, and is left out of the shares of the heat and of the medians.", "The grains' walls are taken to scatter every phonon. The values by axis within one grain have the bulk crystal's tunnelling.", "This cell is nearly made up of copies of a smaller one, whose branches it folds together, so tunnelling's share isn't settled. In our test, on structures that a learned potential relaxed and with its forces, practically pure MgO, Si and AlN in cells of 16 to 64 atoms got 11 to 25% less conductivity than in their own cells, and up to 22% of it counted as tunnelling, against under 1%.", "An element's sites are numbered in the order in which the structure lists them.", "Wavevectors q are in the reciprocal axes of the conventional cell.", "The remaining notes are on the crystal's structure and ground state.", "The gap in r²SCAN is typically 20 to 30% too narrow, by our tests."], "structure": {"cell": {"a": 6.825, "b": 11.823, "c": 6.822, "beta": 109.44}, "sites": [["Zn", "4a", 0, 0.0775, 0], ["Zn", "4a", 0.0034, 0.2432, 0.513], ["Zn", "4a", 0.0186, 0.4165, 0.0135], ["Se", "4a", 0.3817, 0.084, 0.1335], ["Se", "4a", 0.3826, 0.2521, 0.6334], ["S", "4a", 0.3823, 0.4187, 0.1342]], "relaxed_in": "r²SCAN", "starting_structure": "a calculated one from the Alexandria database"}, "values": {"conductivity_W_per_m_K": 6.5, "conductivity_by_axis_W_per_m_K": {"a": 6.8, "b": 6.1, "c": 6.7}, "principal_conductivities_W_per_m_K": [6.1, 6.4, 6.9], "isotopically_pure_conductivity_W_per_m_K": 6.6, "conductivity_in_100_nm_grains_W_per_m_K": 3.4, "conductivity_by_axis_within_one_100_nm_grain_W_per_m_K": {"a": 3.6, "b": 3.3, "c": 3.5}, "frequency_below_which_heat_is_carried_in_100_nm_grains_cm-1": {"50%": 54, "90%": 120}, "percent_of_heat_by_the_lowest_three_branches_in_100_nm_grains": 67, "lattice_thermal_diffusivity_mm2_per_s": 3.4, "isochoric_heat_capacity_MJ_per_m3_K": 1.88, "heat_carriers": {"median_free_path_nm": 95, "median_speed_km_per_s": 2.4, "median_lifetime_ps": 34, "percent_of_heat_capacity_that_carries_half_the_heat": 0.61}, "frequency_below_which_heat_is_carried_cm-1": {"50%": 38, "90%": 87}, "percent_of_heat_by_frequency_cm-1": {"0 to 20": 15, "20 to 40": 38, "40 to 60": 26, "60 to 80": 10, "80 to 100": 3, "100 to 120": 3, "120 to 140": 1, "over 140": 4}, "percent_of_heat_by_branch": {"1": 34, "2": 23, "3": 25, "4": 3, "5": 2, "6": 1, "7 to 36": 12}, "modes_that_carry_the_most_heat": [{"branch": 3, "at": "q = (0, 1/5, 1/9)", "equivalent_wavevectors": 4, "frequency_cm-1": 37, "speed_km_per_s": 4.6, "lifetime_ps": 73, "percent_of_heat": 3.0}, {"branch": 3, "at": "q = (0, 1/5, 0)", "equivalent_wavevectors": 2, "frequency_cm-1": 27, "speed_km_per_s": 4.8, "lifetime_ps": 100, "percent_of_heat": 2.9}, {"branch": 3, "at": "q = (1/9, 0, −1/9)", "equivalent_wavevectors": 2, "frequency_cm-1": 30, "speed_km_per_s": 4.4, "lifetime_ps": 110, "percent_of_heat": 2.5}, {"branch": 3, "at": "q = (1/9, 1/5, 0)", "equivalent_wavevectors": 4, "frequency_cm-1": 38, "speed_km_per_s": 4.7, "lifetime_ps": 56, "percent_of_heat": 2.4}, {"branch": 1, "at": "q = (1/9, 1/5, 0)", "equivalent_wavevectors": 4, "frequency_cm-1": 19, "speed_km_per_s": 2.7, "lifetime_ps": 140, "percent_of_heat": 2.0}, {"branch": 1, "at": "q = (0, 1/5, 1/9)", "equivalent_wavevectors": 4, "frequency_cm-1": 18, "speed_km_per_s": 2.8, "lifetime_ps": 120, "percent_of_heat": 1.9}, {"branch": 3, "at": "q = (0, 0, 1/9)", "equivalent_wavevectors": 2, "frequency_cm-1": 30, "speed_km_per_s": 5.0, "lifetime_ps": 63, "percent_of_heat": 1.8}, {"branch": 1, "at": "q = (1/9, 0, 0)", "equivalent_wavevectors": 2, "frequency_cm-1": 13, "speed_km_per_s": 2.3, "lifetime_ps": 250, "percent_of_heat": 1.6}], "heat_capacity_weighted_anharmonic_linewidth_percent_of_frequency": 3.2, "that_linewidth_without_four_phonon_scattering_percent": 1.9, "cubic_forces_at_classical_thermal_displacements_percent_of_harmonic": 30, "four_phonon_percent_of_heat_carrying_phonons_scattering": 23, "tunnelling_percent_of_conductivity": null}, "ground_state": {"method": "r²SCAN", "program": "dft", "energy_above_hull_meV_per_atom": 5, "magnetic_order": "none"}, "notes_on_the_results": {"notes": ["The direction of the lowest principal value lies along b.", "The conductivity would be 32% higher without four-phonon scattering, and 1% lower in the relaxation-time approximation.", "Our own correction for the longest sound waves, which phono3py's mesh samples poorly, gives 14% of the conductivity.", "Tunnelling isn't calculated again for the mean values without four-phonon scattering, with one isotope of each element and in grains, but is held at 0.26 W/(m K).", "By the fitted force constants, the lowest optical mode at Γ is 60 cm⁻¹, moving the atoms mostly along b, with 57% of its kinetic energy on Zn (21% on Zn3 and 18% on Zn2) and 37% on Se (19% on Se2 and 18% on Se1); and the lowest mode of the waves that double the cell, at q = (0, 0, 1/2), is 47 cm⁻¹, with 55% of its kinetic energy on Zn (19% on Zn2 and 18% on Zn3) and 39% on Se (20% on Se1 and 19% on Se2).", "A separate calculation of its harmonic spectrum, by frozen waves, found no imaginary mode at its own wavevectors."]}, "run_times": {"this_property": ["Drawing of randomly displaced supercells: 2 s on 4 vCPUs (AMD EPYC).", "r²SCAN single point, 9 runs: from 13 s (48 atoms, 6 k-points) to 28 s (60 atoms, 2×2×2 k-mesh) on 16 vCPUs, summing to 2.8 min.", "r²SCAN single point, 137 runs: from 17 s (36 atoms, 9 k-points) to 2.7 min (48 atoms, 12 k-points) on 4 vCPUs, summing to 1.7 h.", "r²SCAN DFPT permittivity and Born charges with their ground state (12 atoms, 4×4×4 k-mesh, 6×6×6 k-mesh for the density and further k-points of its own for the field's response): 1.8 min on 16 vCPUs (AMD EPYC).", "phono3py and FourPhonon, phonon Boltzmann transport with three-phonon scattering and randomly sampled four-phonon processes, after a fit of force constants to given forces (12 atoms, 810 three-phonon q-points): 7.9 min on 16 vCPUs (AMD EPYC).", "Together these used 10 vCPU-hours."]}}